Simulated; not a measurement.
{"formula": "Sr2Au15Sb2", "space_group": "R-3m", "property": "Mössbauer parameters", "of": {"nucleus": "121Sb"}, "method": {"name": "r²SCAN", "program": "dft", "known_error": "In our tests its isomer shifts missed 16 measured ones by 0.5 mm/s on average, and its quadrupole couplings missed 83 measured ones of various elements, three of them Sb's, by 10% in the median."}, "notes": ["The parameters are for atoms at rest. Velocities are for the γ ray of 37.13 keV. The coupling is eQVzz, for the ground level's tabulated quadrupole moment Q of −543 mb (Stone, IAEA, INDC(NDS)-0833, 2021).", "The isomer shift is against InSb, from the density at the nucleus by a straight line that is fitted to the measured shifts of 16 sites. In our tests that line put InSb itself at +0.47 mm/s, and not at zero. How well it ranks similar crystals hasn't been tested.", "Spin–orbit coupling is left out, which can move the gradients at and beside Au and Sb. In our tests it moved some heavy elements' by next to nothing, and Bi's in Bi₂Se₃ by over half."], "structure": {"cell": {"a": 9.901, "c": 13.902}, "sites": [["Sr", "6c", 0, 0, 0.3513], ["Au", "9d", 0.5, 0, 0.5], ["Au", "18f", 0.3343, 0, 0], ["Au", "18h", 0.1628, 0.8372, 0.4996], ["Sb", "6c", 0, 0, 0.1032]], "relaxed_in": "r²SCAN", "starting_structure": "a calculated one from the Alexandria database"}, "values": {"sites": {"Sb": {"isomer_shift_mm_per_s": -2.85, "quadrupole_coupling_mm_per_s": 1.92, "Vzz_1e21_V_per_m2": -4.39, "asymmetry": 0, "Vzz_axis": "along c (towards a neighbouring Sb)"}}}, "ground_state": {"method": "r²SCAN", "program": "dft", "energy_above_hull_meV_per_atom": 39, "magnetic_order": "none"}, "notes_on_the_results": {"notes": ["By Löwdin's projections, Sb's valence shell holds 1.80 s and 3.44 p electrons, of which the p orbital along the axis of Vzz holds 1.06 electrons, and the two across it 1.19 each on average. These counts move charge from anions to cations, so they compare only between sites with like neighbours, and to about 0.03 electron. In our tests an imbalance of under 0.2 electron followed the gradient poorly. In a few test crystals an s electron was worth about −19 mm/s of shift, and a p electron +1."]}, "run_times": {"this_property": ["r²SCAN single point with electric field gradients, 2 runs (19 atoms): 19 s (256 k-points) and 55 s (9×9×9 k-mesh) on 16 vCPUs (Intel Xeon).", "r²SCAN single point (19 atoms, 256 k-points): 35 s on 16 vCPUs (Intel Xeon).", "Together these used 29 vCPU-minutes."]}}